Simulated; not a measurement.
{"formula": "RuSbAs", "space_group": "Pmn2_1", "property": "Raman spectrum", "method": {"name": "harmonic modes at Γ, from force constants, Born charges and Raman tensors by perturbation theory in r²SCAN, with Placzek's formula for a powder's areas at 532 nm and 300 K, off resonance", "program": "The DFT code, with our own scripts for the modes, their symmetries and their areas", "known_error": "In our tests on 40 insulators, half of 110 measured Raman lines were met within 1.4%, and nine in ten within 7%; the line of largest area was the one that is measured strongest in 8 of 10 crystals (whose spectra we took from memory), and no efficiency was set against a measured one."}, "notes": ["Strongest means of largest area. Widths aren't calculated, and a narrow line may stand taller.", "Only a few kinds of bond are examined in naming a mode's motion, so it may also stretch others.", "Stability away from Γ wasn't calculated.", "The values leave out spin–orbit coupling."], "caution": "Some of these results are doubtful; see the notes after them.", "structure": {"cell": {"a": 3.117, "b": 5.703, "c": 6.463}, "sites": [["Ru", "2a", 0, 0.2298, 0], ["Sb", "2a", 0, 0.4205, 0.369], ["As", "2a", 0, 0.066, 0.6432]], "relaxed_in": "r²SCAN", "starting_structure": "a calculated one from the Open Quantum Materials Database"}, "values": {"lines_allowed_by_symmetry": 15, "strongest_line_cm-1": 217, "strongest_line_percent_of_area": 28, "strongest_line_efficiency_1e-9_per_cm_per_sr": 6400, "total_efficiency_1e-9_per_cm_per_sr": 23000, "lines": [{"frequency_cm-1": 99, "symmetry": "A2", "area_percent_of_strongest": 20, "kinetic_energy_and_motion": "Sb 96%"}, {"frequency_cm-1": 126, "symmetry": "B1", "area_percent_of_strongest": 13, "kinetic_energy_and_motion": "Sb 56%, As 33%"}, {"frequency_cm-1": 127, "symmetry": "A1", "area_percent_of_strongest": 17, "kinetic_energy_and_motion": "Sb 64%, As 21%"}, {"frequency_cm-1": 139, "symmetry": "A2", "area_percent_of_strongest": 29, "kinetic_energy_and_motion": "As 83%"}, {"frequency_cm-1": 147, "symmetry": "B2", "area_percent_of_strongest": 1, "kinetic_energy_and_motion": "Sb 63%, As 21%, Ru 16%"}, {"frequency_cm-1": 180, "symmetry": "A2", "area_percent_of_strongest": 8, "kinetic_energy_and_motion": "Ru 84%, As 15%; stretches Ru–As"}, {"frequency_cm-1": 195, "symmetry": "A1", "area_percent_of_strongest": 62, "kinetic_energy_and_motion": "Ru 58%, Sb 38%; stretches Ru–Sb"}, {"frequency_cm-1": 197, "symmetry": "B1", "area_percent_of_strongest": 13, "kinetic_energy_and_motion": "Ru 55%, As 42%; stretches Ru–As"}, {"frequency_cm-1": 202, "symmetry": "B2", "area_percent_of_strongest": 5, "kinetic_energy_and_motion": "Ru 90%; stretches Ru–As and Ru–Sb"}, {"frequency_cm-1": 208, "symmetry": "A1", "area_percent_of_strongest": 66, "kinetic_energy_and_motion": "Sb 35%, Ru 33%, As 32%; stretches Ru–Sb"}, {"frequency_cm-1": 217, "symmetry": "A1", "area_percent_of_strongest": 100, "kinetic_energy_and_motion": "As 74%, Sb 19%"}, {"frequency_cm-1": 226, "symmetry": "B2", "area_percent_of_strongest": 10, "kinetic_energy_and_motion": "Sb 56%, Ru 30%; stretches Ru–Sb"}, {"frequency_cm-1": 240, "symmetry": "B2", "area_percent_of_strongest": 2, "kinetic_energy_and_motion": "As 57%, Sb 32%"}, {"frequency_cm-1": 268, "symmetry": "A1", "area_percent_of_strongest": 5, "kinetic_energy_and_motion": "Ru 53%, As 44%; stretches Ru–As"}, {"frequency_cm-1": 273, "symmetry": "B2", "area_percent_of_strongest": 2, "kinetic_energy_and_motion": "As 76%, Ru 18%; stretches Ru–As"}], "optical_modes_by_where_symmetry_allows_them": {"Raman": "3A2", "Raman and infrared": "5A1 + 2B1 + 5B2"}, "mean_electronic_permittivity": 21.21}, "ground_state": {"method": "r²SCAN", "program": "dft", "energy_above_hull_meV_per_atom": 23, "magnetic_order": "none"}, "notes_on_the_results": {"notes": ["The line at 208 cm⁻¹ is 66% as strong as the strongest, so the calculation's error could make them change places.", "In the vibration at 217 cm⁻¹, with the largest move of an atom taken as 0.1 Å, the first-order changes of length include +0.03 to +0.05 Å for Ru–As (2.48 to 2.49 Å long), −0.03 to +0.02 Å for Ru–Sb (2.62 to 2.67 Å long) and −0.14 Å for Sb–As (2.69 Å long).", "With a least direct gap of only 0.85 eV in r²SCAN, the Raman strengths are rough, and in our test a gap of 1.2 eV gave ZnO the wrong strongest line. They grow fast as a gap narrows, so any error in the gap shows in them, and a laser of 2.33 eV that is near the real gap, or above it, gives other strengths, by resonance.", "Polar modes are given at their transverse frequencies, with only the Raman area that is scattered within about 15 cm⁻¹ of those. Their longitudinal and oblique waves scatter at other frequencies, up to 298 cm⁻¹, and are left out of the lines, the total and the shares.", "The remaining notes are on the crystal's structure and ground state.", "In r²SCAN, a gap as narrow as this crystal's is often half the real one, or less."]}, "run_times": {"this_property": ["r²SCAN DFPT Γ-point phonons, permittivity and Born charges with their ground state (6 atoms, 200 k-points, further k-points of its own for the field's response): 94 s on 16 vCPUs (Intel Xeon).", "r²SCAN DFPT Raman tensors and χ⁽²⁾ with their ground state (6 atoms, 128 k-points, 637-point k-mesh for the density and further k-points of its own for the field's response): 3.8 min on 16 vCPUs (Intel Xeon).", "Together these used 85 vCPU-minutes."]}}